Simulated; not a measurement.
{"series": "Ions by the loss of Cl from MFCl4, in the gas", "what_changes": "the central atom, M", "about": "These values are gathered from the members' own records, and the series may have further members that aren't given here. A pair of members is compared in the methods that have both. The methods disagree on it if two put it in opposite orders, each by more than any stated margin, and it's otherwise too close to tell if one is within that margin. Signs are counted likewise. A percentage is null where the mean size is within the margin. Agreement between methods doesn't show that they're right.", "quantities": [{"quantity": "the threshold at 0 K of dissociative attachment, with the electron on what is lost, in eV", "methods_and_checks": ["A threshold is the least energy that an electron has to bring for the parts at rest, with no barrier or resonance calculated, and a negative one means that the step gives out energy. Single points in PySCF, in a triple-zeta basis with diffuse functions (quadruple zeta for CCSD(T)), on ωB97X-D3(BJ) structures, with a shared spin–orbit shift and, unless the value is vertical, zero-point energy. A member may never have been made. Each ion has the lowest form that any start reached. Other isomers weren't searched for, and may lie lower. Thresholds of attachment aren't checked against measurements."], "members": [{"member": "e⁻ + NbFCl4 → NbFCl3 + Cl⁻", "ωB97M-V": -0.66, "PBE0-D3(BJ)": -0.47, "r²SCAN-D4": -0.25, "B2GP-PLYP-D3(BJ)": -0.34, "CCSD(T)": -0.45}, {"member": "e⁻ + TaFCl4 → TaFCl3 + Cl⁻", "ωB97M-V": 0.16, "PBE0-D3(BJ)": 0.31, "r²SCAN-D4": 0.41, "B2GP-PLYP-D3(BJ)": 0.42, "CCSD(T)": 0.3}, {"member": "e⁻ + MoFCl4 → MoFCl3 + Cl⁻", "ωB97M-V": -1.66, "PBE0-D3(BJ)": -1.43, "r²SCAN-D4": -1.2, "B2GP-PLYP-D3(BJ)": -1.3, "CCSD(T)": -1.44}, {"member": "e⁻ + WFCl4 → WFCl3 + Cl⁻", "ωB97M-V": -0.63, "PBE0-D3(BJ)": -0.44, "r²SCAN-D4": -0.3, "B2GP-PLYP-D3(BJ)": -0.36, "CCSD(T)": -0.5}], "agreement": {"margin": 0.05, "all methods": {"on_each_member's_sign": {"agree": 4, "disagree": 0}, "on_each_pair's_order": {"agree": 5, "disagree": 0, "too_close_to_tell": 1}}, "PBE0-D3(BJ) against ωB97M-V": {"on_each_member's_sign": {"agree": 4, "disagree": 0}, "on_each_pair's_order": {"agree": 5, "disagree": 0, "too_close_to_tell": 1}, "mean_difference": 0.19, "mean_absolute_difference_as_percent_of_the_mean_size": 24.4, "mean_absolute_difference_in_changes_between_members_as_percent_of_their_mean_size": 4.4}, "r²SCAN-D4 against ωB97M-V": {"on_each_member's_sign": {"agree": 4, "disagree": 0}, "on_each_pair's_order": {"agree": 5, "disagree": 0, "too_close_to_tell": 1}, "mean_difference": 0.362, "mean_absolute_difference_as_percent_of_the_mean_size": 46.6, "mean_absolute_difference_in_changes_between_members_as_percent_of_their_mean_size": 12.9}, "B2GP-PLYP-D3(BJ) against ωB97M-V": {"on_each_member's_sign": {"agree": 4, "disagree": 0}, "on_each_pair's_order": {"agree": 5, "disagree": 0, "too_close_to_tell": 1}, "mean_difference": 0.302, "mean_absolute_difference_as_percent_of_the_mean_size": 38.9, "mean_absolute_difference_in_changes_between_members_as_percent_of_their_mean_size": 6.4}, "CCSD(T) against ωB97M-V": {"on_each_member's_sign": {"agree": 4, "disagree": 0}, "on_each_pair's_order": {"agree": 5, "disagree": 0, "too_close_to_tell": 1}, "mean_difference": 0.175, "mean_absolute_difference_as_percent_of_the_mean_size": 22.5, "mean_absolute_difference_in_changes_between_members_as_percent_of_their_mean_size": 6.2}}}, {"quantity": "the threshold at 0 K of dissociative ionisation, in eV", "methods_and_checks": ["A threshold is the least energy that an electron has to bring for the parts at rest, with no barrier or resonance calculated, and a negative one means that the step gives out energy. Single points in PySCF, in a triple-zeta basis with diffuse functions (quadruple zeta for CCSD(T)), on ωB97X-D3(BJ) structures, with a shared spin–orbit shift and, unless the value is vertical, zero-point energy. A member may never have been made. Each ion has the lowest form that any start reached. Other isomers weren't searched for, and may lie lower. The check that follows covers only the members that are marked as within it. On 16 measured thresholds of dissociative ionisation (of halomethanes, three hydrides and three carbonyls), ωB97M-V is off by a mean of 0.25 eV (2.1%), which passes the limit of 3% that was set beforehand, as do its trends."], "members": [{"member": "e⁻ + NbFCl4 → NbFCl3⁺ + Cl + 2 e⁻", "ωB97M-V": 10.94, "PBE0-D3(BJ)": 10.93, "r²SCAN-D4": 11.0, "B2GP-PLYP-D3(BJ)": 10.93, "CCSD(T)": 10.93}, {"member": "e⁻ + TaFCl4 → TaFCl3⁺ + Cl + 2 e⁻", "ωB97M-V": 11.08, "PBE0-D3(BJ)": 11.05, "r²SCAN-D4": 11.1, "B2GP-PLYP-D3(BJ)": 11.06, "CCSD(T)": 11.04}, {"member": "e⁻ + MoFCl4 → MoFCl3⁺ + Cl + 2 e⁻", "ωB97M-V": 11.04, "PBE0-D3(BJ)": 11.05, "r²SCAN-D4": 11.11, "B2GP-PLYP-D3(BJ)": 11.0, "CCSD(T)": 11.03}, {"member": "e⁻ + WFCl4 → WFCl3⁺ + Cl + 2 e⁻", "ωB97M-V": 11.27, "PBE0-D3(BJ)": 11.25, "r²SCAN-D4": 11.28, "B2GP-PLYP-D3(BJ)": 11.23, "CCSD(T)": 11.23}], "agreement": {"margin": 0.05, "all methods": {"on_each_member's_sign": {"agree": 4, "disagree": 0}, "on_each_pair's_order": {"agree": 5, "disagree": 0, "too_close_to_tell": 1}}, "PBE0-D3(BJ) against ωB97M-V": {"on_each_member's_sign": {"agree": 4, "disagree": 0}, "on_each_pair's_order": {"agree": 5, "disagree": 0, "too_close_to_tell": 1}, "mean_difference": -0.0125, "mean_absolute_difference_as_percent_of_the_mean_size": 0.2, "mean_absolute_difference_in_changes_between_members_as_percent_of_their_mean_size": 12.6}, "r²SCAN-D4 against ωB97M-V": {"on_each_member's_sign": {"agree": 4, "disagree": 0}, "on_each_pair's_order": {"agree": 5, "disagree": 0, "too_close_to_tell": 1}, "mean_difference": 0.04, "mean_absolute_difference_as_percent_of_the_mean_size": 0.4, "mean_absolute_difference_in_changes_between_members_as_percent_of_their_mean_size": 21.4}, "B2GP-PLYP-D3(BJ) against ωB97M-V": {"on_each_member's_sign": {"agree": 4, "disagree": 0}, "on_each_pair's_order": {"agree": 5, "disagree": 0, "too_close_to_tell": 1}, "mean_difference": -0.0275, "mean_absolute_difference_as_percent_of_the_mean_size": 0.2, "mean_absolute_difference_in_changes_between_members_as_percent_of_their_mean_size": 10.7}, "CCSD(T) against ωB97M-V": {"on_each_member's_sign": {"agree": 4, "disagree": 0}, "on_each_pair's_order": {"agree": 5, "disagree": 0, "too_close_to_tell": 1}, "mean_difference": -0.025, "mean_absolute_difference_as_percent_of_the_mean_size": 0.2, "mean_absolute_difference_in_changes_between_members_as_percent_of_their_mean_size": 11.7}}}, {"quantity": "the threshold at 0 K of dissociative attachment, with the electron on what remains, in eV", "methods_and_checks": ["A threshold is the least energy that an electron has to bring for the parts at rest, with no barrier or resonance calculated, and a negative one means that the step gives out energy. Single points in PySCF, in a triple-zeta basis with diffuse functions (quadruple zeta for CCSD(T)), on ωB97X-D3(BJ) structures, with a shared spin–orbit shift and, unless the value is vertical, zero-point energy. A member may never have been made. Each ion has the lowest form that any start reached. Other isomers weren't searched for, and may lie lower. Thresholds of attachment aren't checked against measurements."], "members": [{"member": "e⁻ + NbFCl4 → NbFCl3⁻ + Cl", "note": "CCSD(T) is unsure, since its triples move it by 0.73 eV for this value.", "ωB97M-V": 0.51, "PBE0-D3(BJ)": 0.77, "r²SCAN-D4": 1.18, "B2GP-PLYP-D3(BJ)": 0.91, "CCSD(T)": 0.75}, {"member": "e⁻ + TaFCl4 → TaFCl3⁻ + Cl", "note": "In ωB97M-V, TaFCl3⁻ is a mixture of spins (⟨S²⟩ is 0.18, against 0.00 for a pure singlet), and no energy is corrected for that.", "ωB97M-V": 1.76, "PBE0-D3(BJ)": 2.08, "r²SCAN-D4": 2.22, "B2GP-PLYP-D3(BJ)": 2.07, "CCSD(T)": 1.77}, {"member": "e⁻ + MoFCl4 → MoFCl3⁻ + Cl", "note": "CCSD(T) is unsure, since its triples move it by 0.87 eV for this value.", "ωB97M-V": -0.84, "PBE0-D3(BJ)": -0.46, "r²SCAN-D4": -0.03, "B2GP-PLYP-D3(BJ)": -0.35, "CCSD(T)": -0.62}, {"member": "e⁻ + WFCl4 → WFCl3⁻ + Cl", "ωB97M-V": 0.65, "PBE0-D3(BJ)": 0.89, "r²SCAN-D4": 1.18, "B2GP-PLYP-D3(BJ)": 0.98, "CCSD(T)": 0.68}], "agreement": {"margin": 0.05, "all methods": {"on_each_member's_sign": {"agree": 3, "disagree": 0, "too_close_to_tell": 1}, "on_each_pair's_order": {"agree": 5, "disagree": 1}}, "PBE0-D3(BJ) against ωB97M-V": {"on_each_member's_sign": {"agree": 4, "disagree": 0}, "on_each_pair's_order": {"agree": 6, "disagree": 0}, "mean_difference": 0.3, "mean_absolute_difference_as_percent_of_the_mean_size": 31.9, "mean_absolute_difference_in_changes_between_members_as_percent_of_their_mean_size": 6.0}, "r²SCAN-D4 against ωB97M-V": {"on_each_member's_sign": {"agree": 3, "disagree": 0, "too_close_to_tell": 1}, "on_each_pair's_order": {"agree": 5, "disagree": 0, "too_close_to_tell": 1}, "mean_difference": 0.617, "mean_absolute_difference_as_percent_of_the_mean_size": 65.7, "mean_absolute_difference_in_changes_between_members_as_percent_of_their_mean_size": 15.0}, "B2GP-PLYP-D3(BJ) against ωB97M-V": {"on_each_member's_sign": {"agree": 4, "disagree": 0}, "on_each_pair's_order": {"agree": 6, "disagree": 0}, "mean_difference": 0.382, "mean_absolute_difference_as_percent_of_the_mean_size": 40.7, "mean_absolute_difference_in_changes_between_members_as_percent_of_their_mean_size": 7.7}, "CCSD(T) against ωB97M-V": {"on_each_member's_sign": {"agree": 4, "disagree": 0}, "on_each_pair's_order": {"agree": 5, "disagree": 1}, "mean_difference": 0.125, "mean_absolute_difference_as_percent_of_the_mean_size": 13.3, "mean_absolute_difference_in_changes_between_members_as_percent_of_their_mean_size": 11.1}}}]}